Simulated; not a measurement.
{"title": "Selective deposition: binding and first reactions of WF₆ [tungsten hexafluoride] on a disordered RuO₂ layer on Ru(0001), with 3.8 OH per nm² (a model of ruthenium's native oxide)", "notation": "A star marks what is bound to the surface.", "series": [{"series": "Selective deposition: WF₆ [tungsten hexafluoride] on each surface", "what_changes": "the surface"}, {"series": "Selective deposition: each precursor on a disordered RuO₂ layer on Ru(0001), with 3.8 OH per nm² (a model of ruthenium's native oxide)", "what_changes": "the precursor"}], "method": {"slab": "The slab has 3 atomic layers of the metal, of which the lowest is held at the bulk's places, under 16 formula units of RuO₂ that a learned potential cooled from 1400 K. r²SCAN+rVV10 chose the places of three split water molecules, and then relaxed shaken forms and the potential's annealed ones, until 60 further shakes gained under 0.02 eV. For this record DFT relaxed all but the 25 held atoms of the slab's 132 (Ru₉₁H₆O₃₅), in a periodic cell of 13.49 by 13.49 Å at 120° (1.57 nm²) that is 27.5 Å high.", "dft": "Plane-wave PAW DFT, with a cutoff of 570 eV (around which the plane waves fade out), the single k-point (0.25, 0.25), Gaussian smearing of 0.2 eV and a dipole correction. Each gas is one molecule in a box, at the same cutoff. Structures were converged on r²SCAN+rVV10's own forces, to 0.03 eV/Å unless a doubt says otherwise, by our optimiser, in which a learned potential only chooses the next point. Each energy is then a single point with a search for lower electronic states, magnetic ones included. The values in optB88-vdW, rev-vdW-DF2 and RPBE are such single points on r²SCAN+rVV10's structures, and not those methods' own minima or saddles. RPBE has no dispersion term, so can put a state that dispersion binds, as it does a large adsorbed molecule, far too high.", "search_for_poses": "Poses of the whole molecule were proposed by the learned potential PET-MAD-S 1.6.0, the learned potential PET-OMat-S 1.0.0 and another learned potential, from 320 starts and by brief heating. DFT relaxed 7 of the lowest. The bound state is the lowest that stayed whole, of those and of the reactions' own starts, and a lower one may exist.", "search_for_reactions": "The sorts of reaction were chosen by rule, from the molecule's groups and the face's sites. Each was searched with the potential PET-MAD (PET-MAD-S 1.6, learned from r²SCAN without spin), with D3(BJ) added, from many docked starts at a few sites of each kind and from the lowest poses, by climbing from half-made bonds and by driving them. DFT followed the likeliest paths of the likeliest sorts, going by their tops and by how firmly their products are held. A product is its own path's, and a lower one may lie at another site. A saddle has a negative curvature in DFT, and was followed down on both sides. No barrier was searched for between the gas, the bound state and a path's own start. A lower path, or another reaction altogether, may exist.", "warnings": "The optimiser's points go through the program's interface for dynamics, which can warn of a trajectory's energy whenever the search jumps to an unrelated structure. A real change of electronic state at a given structure shows against its single point, and is then listed as a doubt.", "states": "All of these are r²SCAN+rVV10's, unless a key names another method. An atom's number is its place in the cell, and a bonded neighbour is any atom within about 1.3 times the sum of the covalent radii, which at a saddle can be a mere contact. Energies count from the surface before the step, with any arriving gas far away. An imaginary wavenumber is from DFT's curvature along a direction that the optimiser's model gave, so its size is a lower limit. Atoms' moments are Hirshfeld's. Where a molecule has no bound empty level, its LUMO is a state of its box. A d band's centre is taken from 10 eV below the Fermi level to 5 eV above. The dipole is the whole cell's, and is positive where its positive end is on top. Lists of vibrations hold the other atoms still, and so can give a smaller imaginary one. Positions are those of the molecule and the atoms that hold it, with the vacuum along +z."}, "known_errors": ["This method's transition states missed our check against measurements: r²SCAN+rVV10 put 18 of 19, mostly of small molecules on silicon and metals, lower against the gas than experiments do, and was off by 0.38 eV on average (76% of their mean size, or 3.7 decades in a rate at 250 °C), and rev-vdW-DF2 by 0.30 eV (59%). A second check judged r²SCAN+rVV10's mean errors by pass marks that we fixed beforehand. Its measurements are mostly of small molecules, and its desorptions mostly of weakly bound ones, near 200 K. The 55 free-energy barriers to desorption from metals were 22% off, mostly too high, which passes, but is no better than guessing one value for all (rev-vdW-DF2 was 30% off, mostly too low, and misses). Without Au and Ag r²SCAN+rVV10's error is 32%, which would miss. The 31 on bare oxides and graphite were 18% off, which passes (rev-vdW-DF2 was 29% off, and misses). The 20 prefactors of desorption were 1.5 decades off, mostly too high, which only just passes, but is no better than guessing one value for all. The 16 free-energy barriers to a first reaction on metals were 26% off, mostly too low, which misses (rev-vdW-DF2 was 26% off, mostly too low, and misses). The 14 free-energy barriers to a layer's decomposition on metals were 51% off, mostly too high, which misses, and is no better than guessing one value for all (rev-vdW-DF2 was 50% off, and misses). The worst was four times too high, in a perfect layer that left its fragments no free site, and 3 more layers gave no value. The 10 chances that a precursor reacts at a collision were 4.2 decades off, too high in 8, which misses, and is no better than guessing one value for all (rev-vdW-DF2 was 4.0 decades off, too high in 8, and misses). About half of those references are our estimates from the dose that saturates a face, whereas the calculation is for its best site. The 12 chances that H₂ or CH₄ reacts at a collision with a metal were 1.6 decades off, too high in 12, which passes (rev-vdW-DF2 was 1.0 decades off, too high in 10, and passes). The 43 full layers' densities were 27% off, which misses. On metals the outcome was right for 42 of 43 molecules that react on heating, and 18 of 27 that leave whole, which misses. Another 5 of its slowest cases hadn't ended. No rate was checked for a precursor of Mo, Ru or Hf, on a native oxide, or for any precursor on a layer.", "In r²SCAN+rVV10, 39 bound states moved by 0.02 eV on average (1% of the binding), and by 0.2 eV at most. The tops of 34 fastest reactions moved by 0.11 eV (11% of the barrier): four were lower by 0.1 to 0.5 eV, and three were higher, the worst by 0.8 and 1.2 eV. Once a slower reaction's top fell by 0.5 eV, which made it the fastest. Both searches share their potentials and their rules for sites, so they can miss the same path.", "Outside the rates, energies are electronic ones, extrapolated to no smearing, with no zero-point, thermal or entropy terms and no spin–orbit coupling. They hold for this slab and coverage, and the slab's size wasn't varied for this case.", "The face is one ideal slab, without steps, defects or impurities other than any that its description names, and it carries one such molecule in each cell.", "These are calculated steps on ideal slabs, and no forecast of whether or where a film grows, even where the methods agree. A rule that we built on such steps called 22 of 50 published cases of selective deposition rightly (44%), where always saying “no selectivity” gets 25."], "doubts": ["Some of these results are doubtful; see the notes after them."], "binding": {"value": {"quantity": "adsorption energy, which is negative where it binds. With its sign turned it's the barrier to desorption, if none lies in the way of adsorption", "eV": {"r²SCAN+rVV10": -1.34, "optB88-vdW": -1.01, "rev-vdW-DF2": -0.82, "RPBE": 0.47}, "agreement": "The slab's 3 methods with dispersion agree on the sign, and span 0.52 eV, or 39% of r²SCAN+rVV10's value. RPBE, without dispersion, has the opposite sign to r²SCAN+rVV10."}, "relaxed_poses_above_the_lowest_in_r²SCAN+rVV10_eV": "0.00, 0.13, 0.18, 0.26, 0.58, 0.71, 0.73. These are the relaxations' own energies, before any search for a lower magnetic state.", "held_by": "1 bond between its W and the face's O and 1 bond between its F and the face's Ru", "shortest_distances_Å": {"its W to the face's O": 2.01, "its F to the face's Ru": 2.16}, "its_most_stretched_bond": "W–F, by 11%", "states": {"the surface alone": {"bonded_neighbours_Å": {"Ru88": "O120 1.92, O98 1.94, O119 2.02, O92 2.08, O127 2.12, Ru55 2.67, Ru56 2.75, Ru51 2.80", "O127": "H128 0.97, Ru88 2.12, Ru82 2.12"}, "bader_charges_e": {"Ru88": 1.38, "O127": -1.04}, "moments_muB": {"cell": -3.83, "Ru88": -0.72, "O127": -0.02}, "work_function_eV": 5.54, "d_band_centres_from_the_fermi_level_eV": {"Ru88": -1.61}, "cell's_moment_by_method_muB": {"r²SCAN+rVV10": 3.8, "rev-vdW-DF2": 0.0, "optB88-vdW": 0.0, "RPBE": 0.4}, "dipole_e_Å": -0.24}, "the free molecule": {"bonded_neighbours_Å": {"W133": "F137 1.84, F134 1.84, F136 1.84, F135 1.84, F139 1.84, F138 1.84", "F136": "W133 1.84"}, "bader_charges_e": {"W133": 3.51, "F136": -0.58}, "homo_lumo_gap_eV": {"r²SCAN+rVV10": 5.94}}, "the bound molecule": {"bonded_neighbours_Å": {"Ru88": "O120 1.92, O98 1.97, O119 2.01, O92 2.09, F136 2.16, Ru55 2.54, Ru51 2.65, Ru56 2.69", "O127": "H128 0.98, W133 2.01, Ru82 2.13", "W133": "F139 1.84, F134 1.85, F137 1.85, F138 1.85, F135 1.93, F136 2.04, O127 2.01", "F136": "W133 2.04, Ru88 2.16"}, "bader_charges_e": {"Ru88": 1.27, "O127": -1.13, "W133": 3.43, "F136": -0.68, "sum over the atoms from the gas": -0.23}, "moments_muB": {"cell": -1.05, "Ru88": -0.26, "O127": 0.0, "W133": 0.0, "F136": -0.01}, "work_function_eV": 6.0, "dipole_e_Å": -0.64}}, "vibrations": {"method": "r²SCAN+rVV10, harmonic, with imaginary wavenumbers written as negative", "moving_atoms": "HF6OW", "zero_point_energy_less_the_reactants_eV": 0.05, "wavenumbers_per_cm": [3489, 1160, 719, 680, 656, 639, 634, 540, 509, 478, 443, 411, 374, 363, 322, 320, 303, 288, 271, 151, 129, 116, 102, 81, 77, 46, 34]}, "positions_Å": "Ru82 -0.53 10.51 12.85; Ru88 -4.05 11.50 12.20; O127 -1.51 11.55 14.43; H128 -1.57 12.50 14.19; W133 -2.91 11.04 15.78; F134 -2.68 11.02 17.61; F135 -3.50 9.62 14.61; F136 -3.97 11.96 14.30; F137 -4.67 10.89 16.32; F138 -2.70 12.85 16.11; F139 -1.61 9.75 16.02"}, "notes_on_the_binding": ["In optB88-vdW the atoms' moments differ much from r²SCAN+rVV10's in the surface alone and the bound molecule.", "In rev-vdW-DF2 the atoms' moments differ much from r²SCAN+rVV10's in the surface alone and the bound molecule.", "In RPBE the atoms' moments differ much from r²SCAN+rVV10's in the surface alone and the bound molecule."], "reactions": [{"sort": "scission of its W–F bond", "equation": "WF₆ → WF₅* + F*, with further changes of bonds, and then HF leaves to the gas, taking the face's H with it", "reacting_bonds": {"where_the_path's_search_began": "with only the ligand brought to a Ru atom bonded to five O", "bonds_to_break": ["W133–F136"], "pairs_that_the_search_drew_together": ["F136–Ru88"]}, "outcome": "One saddle was found on the path. The product has a lower form, which a learned potential found and DFT relaxed, and the way to it wasn't calculated. The reaction energy is that form's. The by-product was then taken away and the rest relaxed by DFT, with no saddle for its leaving searched for.", "doubts": ["Some of these results are doubtful; see the notes after them."], "values": [{"quantity": "barrier, from the bound molecule to the highest saddle", "eV": {"r²SCAN+rVV10": 0.72, "optB88-vdW": 0.53, "rev-vdW-DF2": 0.5, "RPBE": 0.22}, "agreement": "The slab's 3 methods with dispersion span 0.22 eV, or 31% of r²SCAN+rVV10's value."}, {"quantity": "energy of the highest saddle, from the reactants apart", "eV": {"r²SCAN+rVV10": -0.62, "optB88-vdW": -0.48, "rev-vdW-DF2": -0.32, "RPBE": 0.69}, "agreement": "The slab's 3 methods with dispersion agree on the sign, and span 0.30 eV, or 48% of r²SCAN+rVV10's value. RPBE, without dispersion, has the opposite sign to r²SCAN+rVV10."}, {"quantity": "reaction energy with all the products on the surface, from the reactants apart", "eV": {"r²SCAN+rVV10": -1.54, "optB88-vdW": -1.43, "rev-vdW-DF2": -1.26, "RPBE": -0.38}, "agreement": "The slab's 3 methods with dispersion agree on the sign, and span 0.28 eV, or 18% of r²SCAN+rVV10's value. RPBE, without dispersion, has the same sign as r²SCAN+rVV10."}, {"quantity": "reaction energy with the by-product in the gas, from the reactants apart"}, {"quantity": "desorption energy of the by-product, which includes the surface's relaxation afterwards, with no barrier searched for"}], "notes": ["In optB88-vdW the atoms' moments differ much from r²SCAN+rVV10's in the surface before the step, the path's start, the saddle, the path's end, the settled product and the product without its by-product.", "In rev-vdW-DF2 the atoms' moments differ much from r²SCAN+rVV10's in the surface before the step, the path's start, the saddle, the path's end, the settled product and the product without its by-product.", "In RPBE the atoms' moments differ much from r²SCAN+rVV10's in the surface before the step, the path's start, the saddle, the path's end, the settled product and the product without its by-product."], "states": [{"state": "the path's start", "is": "a minimum", "energy_eV": -1.34, "lengths_Å": {"W133–F136": 2.04, "F136–Ru88": 2.16}, "bonded_neighbours_Å": {"Ru88": "O120 1.93, O98 1.97, O119 2.01, O92 2.09, F136 2.16, Ru55 2.54, Ru51 2.65, Ru56 2.69", "W133": "F139 1.84, F134 1.85, F137 1.85, F138 1.85, F135 1.93, F136 2.04, O127 2.01", "F136": "W133 2.04, Ru88 2.16"}, "bader_charges_e": {"Ru88": 1.27, "W133": 3.43, "F136": -0.68, "sum over the atoms from the gas": -0.23}, "moments_muB": {"cell": -0.91, "Ru88": -0.19, "W133": 0.0, "F136": 0.0}, "work_function_eV": 6.0, "dipole_e_Å": -0.64, "other_bonds_since_the_reactants": "O127–W133 formed, and Ru88–O127 parted"}, {"state": "the saddle", "is": "a saddle", "energy_eV": -0.62, "lengths_Å": {"W133–F136": 2.83, "F136–Ru88": 1.97}, "imaginary_wavenumber_per_cm": 51, "bonded_neighbours_Å": {"Ru88": "O120 1.92, O98 1.96, O119 2.04, O92 2.10, F136 1.97, Ru55 2.56, Ru51 2.68, Ru56 2.72", "W133": "F137 1.84, F138 1.85, F134 1.85, F139 1.85, F135 1.85, O127 1.92", "F136": "Ru88 1.97"}, "bader_charges_e": {"Ru88": 1.4, "W133": 3.42, "F136": -0.66, "sum over the atoms from the gas": -0.17}, "moments_muB": {"cell": -1.02, "Ru88": -0.37, "W133": 0.0, "F136": -0.02}, "work_function_eV": 5.93, "dipole_e_Å": -0.57, "other_bonds_since_the_reactants": "O127–W133 formed, and Ru55–O92 and Ru88–O127 parted"}, {"state": "the path's end", "is": "a minimum", "energy_eV": -1.1, "lengths_Å": {"W133–F136": 3.48, "F136–Ru88": 2.12}, "bonded_neighbours_Å": {"Ru88": "O120 1.93, O98 1.97, O119 2.02, O92 2.08, F136 2.12, Ru55 2.54, Ru51 2.66, Ru56 2.69", "W133": "F139 1.85, F138 1.85, F134 1.85, F135 1.85, F137 1.86, O127 1.86", "F136": "H128 1.09, Ru88 2.12"}, "bader_charges_e": {"Ru88": 1.27, "W133": 3.42, "sum over the atoms from the gas": -0.32}, "moments_muB": {"cell": -1.56, "Ru88": -0.06, "W133": 0.0, "F136": 0.0}, "work_function_eV": 6.17, "dipole_e_Å": -0.78, "other_bonds_since_the_reactants": "O127–W133 and H128–F136 formed, and Ru55–O92, Ru88–O127 and O127–H128 parted"}, {"state": "the settled product", "bonded_neighbours_Å": {"Ru88": "O120 1.92, O98 1.97, O119 2.00, O92 2.08, F135 2.33, Ru55 2.55, Ru51 2.67, Ru56 2.69", "W133": "O127 1.75, F134 1.83, F138 1.84, F139 1.90, F135 1.93, F137 1.95", "F136": "H128 0.95"}, "bader_charges_e": {"Ru88": 1.24, "W133": 3.34, "F136": -0.77}, "moments_muB": {"cell": -0.95, "Ru88": -0.5, "W133": 0.0, "F136": 0.0}, "work_function_eV": 5.96, "dipole_e_Å": -0.6}, {"state": "the product without its by-product", "bonded_neighbours_Å": {"Ru88": "O120 1.92, O98 1.97, O119 2.00, O92 2.08, F135 2.27, Ru55 2.54, Ru51 2.66, Ru56 2.68", "W133": "O127 1.76, F134 1.83, F138 1.84, F137 1.89, F139 1.92, F135 1.95"}, "bader_charges_e": {"Ru88": 1.24, "W133": 3.35}, "moments_muB": {"cell": -1.5, "Ru88": -0.42, "W133": 0.0}, "work_function_eV": 5.93, "dipole_e_Å": -0.57}], "vibrations_at_its_top": {"method": "r²SCAN+rVV10, harmonic, with imaginary wavenumbers written as negative", "moving_atoms": "HF6OW", "zero_point_energy_less_the_reactants_eV": 0.01, "wavenumbers_per_cm": [3241, 1093, 733, 696, 684, 669, 652, 627, 616, 469, 401, 383, 327, 302, 275, 257, 230, 212, 191, 158, 114, 97, 75, 58, 48, 22, -49]}, "positions_Å": {"the saddle": "Ru88 -4.06 11.51 12.23; O127 -1.35 11.66 14.48; W133 -2.09 11.05 16.14; F134 -0.86 11.77 17.31; F135 -3.11 9.74 15.31; F136 -3.99 11.80 14.18; F137 -3.18 10.68 17.58; F138 -2.82 12.75 16.18; F139 -0.82 9.72 16.15", "the product without its by-product": "Ru88 -4.03 11.50 12.19; O127 -1.55 11.21 14.45; W133 -2.86 11.06 15.62; F134 -1.99 10.01 16.84; F135 -4.01 12.05 14.40; F137 -4.48 10.87 16.57; F138 -2.54 12.62 16.52; F139 -3.53 9.52 14.67"}, "notes_on_the_results": {"doubts": ["Its by-product was taken away and the rest relaxed. A short scan of any bond that held it met nothing harder than the reaction itself, but no saddle was searched for, so the rate is an upper limit.", "By the path's end, H128–F136 formed too. The energies include that."]}}, {"sort": "exchange of its F with the face's O–H", "equation": "O–H* + WF₆ → O–WF₅* + HF", "reacting_bonds": {"where_the_path's_search_began": "at an OH bonded to one Ru, with the proton of a neighbour, an OH bonded to two Ru", "bonds_to_form": ["H132–F135", "W133–O124"], "bonds_to_break": ["O90–H132"], "bonds_free_to_break_or_stay": ["W133–F135"]}, "outcome": "Two saddles were found on the path. Another proposed path has a saddle 0.13 eV lower in r²SCAN+rVV10, but was passed over, as its product was poorer or its other stages higher or not found. DFT relaxed another start at this site to a minimum with the by-product still adsorbed, and that gives the products on the surface. No way to it was joined.", "values": [{"quantity": "barrier, from the bound molecule to the highest saddle", "eV": {"r²SCAN+rVV10": 1.1, "optB88-vdW": 0.83, "rev-vdW-DF2": 0.79, "RPBE": 0.51}, "agreement": "The slab's 3 methods with dispersion span 0.31 eV, or 28% of r²SCAN+rVV10's value."}, {"quantity": "energy of the highest saddle, from the reactants apart", "eV": {"r²SCAN+rVV10": -0.23, "optB88-vdW": -0.18, "rev-vdW-DF2": -0.03, "RPBE": 0.98}, "agreement": "The slab's 3 methods with dispersion agree on the sign, and span 0.20 eV, or 87% of r²SCAN+rVV10's value. RPBE, without dispersion, has the opposite sign to r²SCAN+rVV10."}, {"quantity": "reaction energy with all the products on the surface, from the reactants apart", "eV": {"r²SCAN+rVV10": -0.87, "optB88-vdW": -0.64, "rev-vdW-DF2": -0.44, "RPBE": 0.33}, "agreement": "The slab's 3 methods with dispersion agree on the sign, and span 0.43 eV, or 49% of r²SCAN+rVV10's value. RPBE, without dispersion, has the opposite sign to r²SCAN+rVV10."}, {"quantity": "reaction energy with the by-product in the gas, from the reactants apart"}, {"quantity": "desorption energy of the by-product, which includes the surface's relaxation afterwards, with no barrier searched for"}], "notes": ["Where two minima follow each other on the path, the saddle between them wasn't located. They can differ in conformation or in bonding.", "In optB88-vdW the atoms' moments differ much from r²SCAN+rVV10's in the surface before the step, the path's start, saddle 1, intermediate 1, saddle 2, the path's end, the surface after the step and the products together on the surface.", "In rev-vdW-DF2 the atoms' moments differ much from r²SCAN+rVV10's in the surface before the step, the path's start, saddle 1, intermediate 1, saddle 2, the path's end, the surface after the step and the products together on the surface.", "In RPBE the atoms' moments differ much from r²SCAN+rVV10's in the surface before the step, the path's start, saddle 1, intermediate 1, saddle 2, the path's end, the surface after the step and the products together on the surface."], "states": [{"state": "saddle 1", "is": "a saddle", "energy_eV": -0.23, "lengths_Å": {"H132–F135": 2.51, "W133–O124": 2.87, "O90–H132": 0.97, "W133–F135": 1.87}, "angles_deg": {"O90–H132–F135": 96, "W133–F135–H132": 111, "F135–W133–O124": 62}, "imaginary_wavenumber_per_cm": 52, "bonded_neighbours_Å": {"O90": "H132 0.97, Ru112 2.04, Ru106 2.07", "O124": "H125 0.97, Ru100 1.93", "H132": "O90 0.97", "W133": "F137 1.84, F138 1.84, F134 1.84, F139 1.84, F136 1.85, F135 1.87", "F135": "W133 1.87"}, "bader_charges_e": {"O90": -1.05, "O124": -1.03, "H132": 0.59, "W133": 3.49, "F135": -0.63}, "moments_muB": {"cell": -3.94, "O90": 0.0, "O124": -0.11, "H132": 0.0, "W133": 0.0, "F135": 0.0}, "work_function_eV": 5.9, "dipole_e_Å": -0.55}, {"state": "the surface after the step", "is": "a minimum", "lengths_Å": {"W133–O124": 1.82}, "bonded_neighbours_Å": {"O90": "Ru112 1.91, Ru106 1.92", "O124": "W133 1.82, Ru100 2.01", "W133": "O124 1.82, F139 1.85, F134 1.85, F137 1.86, F136 1.86, F138 1.90"}, "bader_charges_e": {"O90": -0.76, "O124": -1.05, "W133": 3.4}, "moments_muB": {"cell": -4.0, "O90": 0.32, "O124": -0.02, "W133": -0.01}, "work_function_eV": 6.57, "cell's_moment_by_method_muB": {"r²SCAN+rVV10": 4.0, "rev-vdW-DF2": 0.2, "optB88-vdW": 0.2, "RPBE": 0.1}, "dipole_e_Å": -1.13, "other_bonds_since_the_reactants": "O107–H125 formed, and O124–H125 parted"}, {"state": "the products together on the surface", "bonded_neighbours_Å": {"O90": "Ru106 1.89, Ru112 1.91", "O124": "W133 1.80, Ru100 2.02", "H132": "F135 0.94", "W133": "O124 1.80, F134 1.84, F139 1.84, F137 1.87, F138 1.89, F136 1.91", "F135": "H132 0.94"}, "bader_charges_e": {"O90": -0.8, "O124": -1.04, "H132": 0.75, "W133": 3.38, "F135": -0.77}, "moments_muB": {"cell": -0.37, "O90": 0.45, "O124": -0.01, "H132": 0.0, "W133": -0.01, "F135": 0.0}, "work_function_eV": 6.34, "dipole_e_Å": -0.93}], "notes_on_the_results": {"doubts": ["By the path's end, O124–H125 parted too. The energies include that."]}}], "rates": {"about": "Rates are by transition-state theory, from each named method's energies on r²SCAN+rVV10's structures, with a value for each temperature. The spread is the range of the methods' logarithms. rev-vdW-DF2 and optB88-vdW are close kin, so their agreement shows little. Gases are ideal, with their translation, rigid rotation, symmetry number and spin. Calculated vibrations are r²SCAN+rVV10's harmonic ones, of the whole molecule and of the surface's light atoms that it engages. A small imaginary one counts as real, and any under 50 cm⁻¹ is raised to that. Every site is taken to cover 0.2 nm², to match the calculated one, to ignore its neighbours and to trap each molecule that strikes it while it's empty. Desorption follows from that by detailed balance. “At once” marks a constant over kT/h, about 10¹³ s⁻¹, where this theory fails and no spread is given. A reaction's rate is how fast an unreacted site is converted for good, if that were its only reaction. A product can fall back until its by-product leaves, or until a further step uses it up, which is assumed to take a second. Only the time that a site spends unreacted is counted, so a rate can exceed that step's. The rate includes the wait for a molecule, so it can't exceed the collisions, and methods that all reach that limit may still differ on the barrier. Tunnelling, other conformers and a weakly bound molecule's free gliding are left out, so the spread isn't the whole error. These are single steps on an ideal face, and not rates of growth.", "celsius": [150, 250, 350, 450], "gas_pressure_Pa": 10, "log10_collisions_with_a_site_per_second": [4.2, 4.1, 4.1, 4.1], "the_whole_molecule": {"vibrations": "calculated", "entropy_of_adsorption_J_per_mol_K_at_250_C_and_1_bar": -183, "desorption": {"log10_prefactor_per_second_at_250_C": 17.5, "arrhenius_activation_energy_eV_at_250_C": {"r²SCAN+rVV10": 1.23, "rev-vdW-DF2": 0.71, "optB88-vdW": 0.9}, "log10_rate_constant_per_second": {"r²SCAN+rVV10": [2.8, 5.6, 7.5, 8.9], "rev-vdW-DF2": [9.0, 10.6, 11.7, 12.5], "optB88-vdW": [6.7, 8.8, 10.2, 11.1], "spread": [6.2, 5.0, 4.2, 3.6]}}, "log10_share_of_sites_taken_if_it_did_not_react": {"r²SCAN+rVV10": [0.0, -1.5, -3.4, -4.8], "rev-vdW-DF2": [-4.8, -6.5, -7.6, -8.4], "optB88-vdW": [-2.6, -4.7, -6.1, -7.1], "spread": [4.8, 5.0, 4.2, 3.6]}}, "reactions": [{"equation": "WF₆ → WF₅* + F*, with further changes of bonds, and then HF leaves to the gas, taking the face's H with it", "vibrations": "calculated", "over_its_transition_state_from_the_bound_molecule": {"log10_prefactor_per_second_at_250_C": 13.3, "arrhenius_activation_energy_eV_at_250_C": {"r²SCAN+rVV10": 0.7, "rev-vdW-DF2": 0.49, "optB88-vdW": 0.51}, "log10_rate_constant_per_second": {"r²SCAN+rVV10": [5.0, 6.6, 7.7, 8.5], "rev-vdW-DF2": [7.5, 8.7, 9.4, 10.0], "optB88-vdW": [7.3, 8.5, 9.2, 9.8], "spread": [2.5, 2.1, 1.7, 1.5]}}, "log10_reverse_rate_constant_per_second": {"r²SCAN+rVV10": [0.4, 2.5, 4.0, 5.0], "rev-vdW-DF2": [0.2, 2.4, 3.8, 4.9], "optB88-vdW": [0.2, 2.4, 3.8, 4.9], "spread": [0.2, 0.1, 0.2, 0.1]}, "desorption_of_its_by_product": {"log10_prefactor_per_second_at_250_C": 15.2, "arrhenius_activation_energy_eV_at_250_C": {"r²SCAN+rVV10": 0.42, "rev-vdW-DF2": 0.39, "optB88-vdW": 0.41}, "log10_rate_constant_per_second": {"r²SCAN+rVV10": [10.3, 11.2, 11.9, 12.3], "rev-vdW-DF2": [10.6, 11.5, 12.1, 12.5], "optB88-vdW": [10.3, 11.3, 11.9, 12.4], "spread": [0.3, 0.3, 0.2, 0.2]}}, "log10_chance_that_a_colliding_molecule_reacts_before_it_leaves": {"r²SCAN+rVV10": [0.0, 0.0, -0.2, -0.6], "rev-vdW-DF2": [-1.4, -2.0, -2.3, -2.5], "optB88-vdW": [-0.1, -0.5, -1.0, -1.4], "spread": [1.4, 2.0, 2.1, 1.9]}, "log10_rate_per_site_per_second_if_it_were_the_only_reaction": {"r²SCAN+rVV10": [4.1, 4.1, 3.9, 3.5], "rev-vdW-DF2": [2.7, 2.2, 1.8, 1.5], "optB88-vdW": [4.1, 3.6, 3.1, 2.7], "spread": [1.4, 1.9, 2.1, 2.0]}}, {"equation": "O–H* + WF₆ → O–WF₅* + HF", "vibrations": "calculated", "over_its_transition_state_from_the_bound_molecule": {"log10_prefactor_per_second_at_250_C": 13.5, "log10_rate_constant_per_second": {"r²SCAN+rVV10": [0.3, 2.8, 4.5, 5.8], "rev-vdW-DF2": [4.0, 5.8, 7.1, 8.0], "optB88-vdW": [3.5, 5.4, 6.7, 7.7], "spread": [3.7, 3.0, 2.6, 2.2]}}, "log10_rate_per_site_per_second_if_it_were_the_only_reaction": {"r²SCAN+rVV10": [0.3, 1.3, 1.1, 1.0], "rev-vdW-DF2": [-0.8, -0.6, -0.5, -0.4], "optB88-vdW": [0.9, 0.7, 0.6, 0.6], "spread": [1.7, 1.9, 1.6, 1.4]}}]}, "notes_on_the_results": {"doubts": ["This is one patch of 1.6 nm², whose sites differ from each other and from other patches', and it has many forms of much the same energy. Its thickness and oxygen content were set, and not calculated. In r²SCAN+rVV10 some of its Ru have weak moments, which weren't checked against a measurement.", "The face has rearranged under the bound molecule, in that 1 of its Ru–O bonds parted. The binding includes that, and no barrier to it was searched for."]}, "run_times": ["placing of the adsorbate's starts, by geometry alone: 4 s on 4 vCPUs (Intel Xeon).", "relaxations with a learned potential, and not DFT, 2 runs (139 atoms): 1 to 37 s each on one shared H100.", "anneals by molecular dynamics, and relaxations with a learned potential, and not DFT, 3 runs (137 to 139 atoms): 16 to 63 s each on one shared H100.", "search for poses with the learned potential PET-MAD-S 1.6.0 and D3 (139 atoms): 1,136 s on 16 vCPUs (AMD EPYC).", "search for poses with the learned potential PET-OMat-S 1.0.0 and D3 (139 atoms): 923 s on 16 vCPUs (Intel Xeon).", "r²SCAN+rVV10 relaxation, with the learned potential PET-MAD choosing the steps (132 atoms): 52 s on one H200.", "r²SCAN+rVV10 single point, with a search for lower electronic states, 18 runs (132 to 139 atoms): 912 to 4,993 s each on 16 vCPUs (AMD EPYC, Intel Xeon).", "r²SCAN+rVV10 relaxation of a molecule in the DFT code, with the learned potential PET-MAD choosing the steps, 3 runs (2 to 7 atoms): 21 to 57 s each on 8 vCPUs (AMD EPYC, Intel Xeon).", "r²SCAN+rVV10 single point of a molecule in the DFT code, with a search for lower electronic states, 3 runs (2 to 7 atoms): 22 to 55 s each on 8 vCPUs (AMD EPYC, Intel Xeon).", "a run of the DFT code that needed more memory, 42 runs (132 to 139 atoms): 1,183 to 11,473 s each on 16 vCPUs (AMD EPYC, Intel Xeon).", "r²SCAN+rVV10 relaxation, with the learned potential PET-MAD choosing the steps, 4 runs (139 atoms): 89 to 170 s each on one H100.", "r²SCAN+rVV10 relaxation, with the learned potential PET-MAD choosing the steps, 10 runs (132 to 139 atoms): 1,042 to 7,934 s each on 32 vCPUs (AMD EPYC, Intel Xeon).", "search for the step's paths with the learned potential PET-MAD and D3(BJ), 2 runs (139 atoms): 3,706 to 3,787 s each on 32 vCPUs (Intel Xeon).", "r²SCAN+rVV10 search for saddles and their ends in the DFT code, with the learned potential PET-MAD choosing the steps, 2 runs (139 atoms): 9,468 to 24,231 s each on 32 vCPUs (AMD EPYC, Intel Xeon).", "r²SCAN+rVV10 search for saddles and their ends in the DFT code, with the learned potential PET-MAD choosing the steps, 4 runs (139 atoms): 595 to 1,201 s each on one H100.", "rev-vdW-DF2 single point, with a search for lower electronic states, 5 runs (132 to 139 atoms): 678 to 2,850 s each on 16 vCPUs (AMD EPYC, Intel Xeon).", "optB88-vdW single point, with a search for lower electronic states, 5 runs (132 to 139 atoms): 776 to 1,906 s each on 16 vCPUs (AMD EPYC, Intel Xeon).", "RPBE single point, with a search for lower electronic states, 5 runs (132 to 139 atoms): 579 to 2,402 s each on 16 vCPUs (AMD EPYC, Intel Xeon).", "rev-vdW-DF2 single point of a molecule in the DFT code, with a search for lower electronic states, 3 runs (2 to 7 atoms): 13 to 32 s each on 8 vCPUs (AMD EPYC, Intel Xeon).", "optB88-vdW single point of a molecule in the DFT code, with a search for lower electronic states, 3 runs (2 to 7 atoms): 14 to 31 s each on 8 vCPUs (AMD EPYC, Intel Xeon).", "RPBE single point of a molecule in the DFT code, with a search for lower electronic states, 3 runs (2 to 7 atoms): 7 to 26 s each on 8 vCPUs (AMD EPYC, Intel Xeon).", "rev-vdW-DF2 single points on 3 structures in the DFT code, with a search for lower electronic states (139 atoms): 2,120 s on 16 vCPUs (AMD EPYC).", "optB88-vdW single points on 3 structures in the DFT code, with a search for lower electronic states (139 atoms): 2,799 s on 16 vCPUs (AMD EPYC).", "RPBE single points on 3 structures in the DFT code, with a search for lower electronic states (139 atoms): 6,858 s on 16 vCPUs (Intel Xeon).", "rev-vdW-DF2 single points on 6 structures in the DFT code, with a search for lower electronic states (139 atoms): 10,277 s on 16 vCPUs (AMD EPYC).", "optB88-vdW single points on 6 structures in the DFT code, with a search for lower electronic states (139 atoms): 4,337 s on 16 vCPUs (AMD EPYC).", "RPBE single points on 6 structures in the DFT code, with a search for lower electronic states (139 atoms): 4,498 s on 16 vCPUs (AMD EPYC).", "r²SCAN+rVV10 force constants by finite differences in the DFT code, 25 runs (132 to 139 atoms): 1,246 to 12,676 s each on 32 vCPUs (AMD EPYC, Intel Xeon).", "r²SCAN+rVV10 force constants by finite differences in the DFT code, 3 runs (2 to 7 atoms): 35 to 205 s each on 8 vCPUs (AMD EPYC)."]}